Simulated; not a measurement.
{"formula": "La2HfCo9", "space_group": "R-3m", "property": "plasma frequency and Fermi velocity", "method": {"name": "r²SCAN", "program": "The DFT code and BoltzTraP2 26.3.1", "known_error": "In our tests on 28 metals, its plasma frequencies missed the measured ones by 13% in the median and were mostly too high, most of all in the magnets Fe and FeSn, at 1.7 and 2.6 times the measured."}, "notes": ["BoltzTraP2 interpolated the bands from 968 irreducible k-points. The sums over the Fermi surface are at 300 K, without spin–orbit coupling. The plasma frequency is Drude's, unscreened. All electrons are taken to have one mean free path λ, which isn't calculated. Correlations that make electrons heavier are left out.", "These are the figures of the magnetic order that is given, and can change much with that order.", "The remaining notes are on the crystal's structure and ground state.", "r²SCAN puts the magnetic metals Cr, Fe and Co too low in energy beside many of their compounds, so one that has been made can seem unstable, most of all where that element is among its competing phases.", "r²SCAN can give a metal moments that are too large, or that the real one lacks, and can choose the wrong order."], "structure": {"cell": {"a": 4.834, "c": 26.263}, "sites": [["La", "6c", 0, 0, 0.1388], ["Hf", "3a", 0, 0, 0], ["Co", "3b", 0, 0, 0.5], ["Co", "6c", 0, 0, 0.329], ["Co", "18h", 0.1627, 0.8373, 0.4085]], "relaxed_in": "r²SCAN", "starting_structure": "a calculated one from the Alexandria database"}, "values": {"plasma_frequency_eV": 2.8, "rms_fermi_velocity_1e5_m_per_s": 2.18, "resistivity_times_mean_free_path_1e-16_ohm_m2": 17.4, "lowest_plasma_frequency_eV": 2.69, "highest_plasma_frequency_eV": 2.99, "resistivity_times_mean_free_path_along_best_axis_1e-16_ohm_m2": 17.3, "resistivity_times_mean_free_path_along_worst_axis_1e-16_ohm_m2": 17.7, "spin_polarisation_of_current_percent": 49}, "ground_state": {"method": "r²SCAN", "program": "dft", "energy_above_hull_meV_per_atom": 149, "magnetic_order": "ferromagnetic"}, "notes_on_the_results": {"notes": ["The plasma frequency is 2.69 eV in the ab plane and 2.99 along c, with a root mean square of 2.80.", "The resistivity times λ is 17.3 × 10⁻¹⁶ Ω m² in the ab plane and 17.7 along c, with a harmonic mean of 17.4.", "The mean plasma frequency is 2.42 eV for the majority spin and 1.41 eV for the minority spin, which add in squares. In these sums the two spins have 0.21 and 0.72 states per eV and atom, with root-mean-square velocities of 3.92 and 1.25 × 10⁵ m/s. With one relaxation time, the current's spin polarisation is 49%, in favour of the majority spin."]}, "run_times": {"this_property": ["r²SCAN single point with band energies, 10 runs (12 atoms, 500 k-points, spin-polarised): from 16 s (bands at 58 k-points) to 59 s (bands at 320 k-points) on 16 vCPUs, summing to 6.2 min.", "BoltzTraP2, band interpolation and Boltzmann transport, 4 runs (12 atoms, 21 bands): from 4 s (58 irreducible k-points) to 10 s (968 irreducible k-points) on 4 vCPUs (AMD EPYC), summing to 24 s.", "Together these used 1.7 vCPU-hours."]}}